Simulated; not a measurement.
{"step": "cyclo[C(CF3)CHC(CF3)OSiO]* → SiOC(CF3)(CHC(CF3)(O))*", "face": "Rh(211)", "about": "Part of a network of reactions for the thermal atomic layer deposition of Rh on itself. The slab was cut from the crystal at rev-vdW-DF2's lattice (a = 3.811 Å), and is 8.4 Å thick, with its lowest 50% of atoms held. It has (111) terraces three atoms wide, between (100) steps. In rev-vdW-DF2's tests of this slab with Cl, CO and an adatom, a finer k-mesh than the energies' moved an energy of adsorption by up to 0.02 eV (1.3%), a wider cell (where the site was the same) by 0.006 eV (0.4%), and more held layers by 0.03 eV (1.7%), where the percentages are of those energies' mean size. The clean slab has no moment in rev-vdW-DF2, but r²SCAN+rVV10 has a magnetic state that is 2 meV an atom lower, which isn't used.", "method": "Plane-wave PAW DFT in our DFT code. rev-vdW-DF2 made the structures and vibrations, from starts that learned potentials proposed, and r²SCAN+rVV10, optB88-vdW and RPBE are single points on those structures. optB88-vdW is close kin to rev-vdW-DF2, so their agreement shows little, and RPBE has no dispersion, so it binds large fragments too weakly. A star marks what is adsorbed. Each fragment is alone in its cell on a clean face, where a film that grows is crowded and rough. Energies are electronic, with no zero-point energy unless they say so. The slab is Rh120, with its lowest 60 atoms held, in a cell of 1.78 nm² by 25 Å, with a dipole correction. Its k-mesh is 2×2 shifted for structures and 2×2 shifted for energies, which are extrapolated from a Gaussian smearing of 0.2 eV. Each energy had a search for lower electronic states. rev-vdW-DF2's also tested for a magnet, and the other methods have spin only where it found one. Wavenumbers are with the slab held still, so by the reduced mass the stretch of a bond to one of its atoms is too low, by up to about half where that atom is much the lighter. Reactants and products are each at their lowest found, and apart, from runs that aren't among those timed here. Atoms count as bonded within 1.22 times the sum of their covalent radii plus 0.1 Å, and hollows of different stacking aren't told apart.", "search": "The learned potential PET-MAD began 18 scans and 40 guesses with the bonds half made, and refined the lowest, which it also tried at 24 other places. Another learned potential climbed from 32 copies of the lowest tops. DFT tried 2 of the lowest paths, and a lower one may exist. Moves between sites and conformers are taken to be faster than the step. One calculator jumped between all these structures, which is the likely cause of any warning on its trajectory's energy.", "known_errors": ["Against 15 barriers of small molecules on Ru, Rh, Ir and NiAl, derived from measurements (three are those of functionals that match molecular beams, one of them RPBE), the mean absolute error was 0.41 eV (46% of the mean size) in rev-vdW-DF2, 0.50 (55%) in r²SCAN+rVV10, 0.35 (39%) in optB88-vdW and 0.16 (18%) in RPBE. On average rev-vdW-DF2 put the 7 from the gas 0.56 eV (77%) too low, the 5 splittings on the surface 0.29 eV (31%) too low and the 3 recombinations 0.28 eV (22%) too high. In rev-vdW-DF2, 29 differences between them of over 0.2 eV (0.87 on average) were 58% off, and 86% had the right sign. So rev-vdW-DF2 missed our pass mark (0.2 eV and 25%, with differences under 50% off and 85% right in sign). RPBE met it. Trends between faces are barely tested. No measured case had a halogen, a precursor or a large ligand, or was on Mo or a silicide.", "A random 162 steps were searched again on PET-MAD alone, about three times as hard and from another seed. In rev-vdW-DF2 its top was over 0.1 eV lower (about 14% of a typical barrier) in 24, and that much higher in 11. Only 10 of the lower ones were converged saddles that lead to the products, and those were at most 0.5 eV lower.", "As a test of the program alone, VASP made r²SCAN+rVV10 single points on the same structures for 1099 steps of smaller fragments without spin. Its barriers differed from our DFT code's by a mean 0.004 eV (0.6% of their mean size), and by at most 0.03."], "outcome": "The top is a saddle that was converged on DFT's forces, with a negative curvature along its mode. DFT relaxations from its two sides gave the structures before and after it. Those could stop at 0.05 eV/Å, so either may be a shelf and no true minimum.", "top_above_the_reactants_eV": {"rev-vdW-DF2": 0.49, "r²SCAN+rVV10": 0.58, "optB88-vdW": 0.54, "RPBE": 0.36, "range": "0.22 eV, 45% of their mean size (0.09 eV without RPBE)"}, "reaction_energy_eV": {"rev-vdW-DF2": 0.09, "r²SCAN+rVV10": 0.04, "optB88-vdW": 0.12, "RPBE": 0.12, "range": "0.08 eV, of values near zero (0.08 eV without RPBE)", "signs": "agree"}, "rates": {"about": "By transition-state theory, at kT/h over the highest in free energy of the top and the two sides, with no tunnelling, diffusion or count of equivalent paths. Where two fragments meet, a constant is per site, and is to be multiplied by both coverages. The adsorbate's atoms vibrate harmonically on a rigid slab, with imaginary modes and those under 50 cm⁻¹ raised to that, which understates the entropy of what is loosely bound.", "°C": [200, 300, 400], "forward": {"rev-vdW-DF2_zero_point_change_to_the_top_eV": -0.02, "rev-vdW-DF2_prefactor_over_the_top_at_300_°C_per_s": "3.7e+12", "log10_rate_constant_per_s": {"rev-vdW-DF2": [7.5, 8.4, 9.1], "r²SCAN+rVV10": [6.6, 7.7, 8.4], "optB88-vdW": [7.0, 8.0, 8.7], "RPBE": [8.9, 9.6, 10.1], "range": [2.3, 1.9, 1.7], "range_without_RPBE": [0.9, 0.7, 0.7]}}, "backward": {"rev-vdW-DF2_zero_point_change_to_the_top_eV": 0.0, "rev-vdW-DF2_prefactor_over_the_top_at_300_°C_per_s": "4.1e+12", "log10_rate_constant_per_s": {"rev-vdW-DF2": [8.4, 9.1, 9.7], "r²SCAN+rVV10": [6.9, 7.9, 8.6], "optB88-vdW": [8.1, 8.9, 9.4], "RPBE": [10.1, 10.5, 10.9], "range": [3.2, 2.6, 2.3], "range_without_RPBE": [1.5, 1.2, 1.1]}}}, "in_rev-vdW-DF2": {"apart": {"cyclo[C(CF3)CHC(CF3)OSiO]*": "C to 1 Rh (×2); C to 2 Rh; Si to 3 Rh", "SiOC(CF3)(CHC(CF3)(O))*": "O to 1 Rh; C to 1 Rh (×3); Si to 5 Rh"}, "along_the_path": {"before": {"eV_against_the_top_on_the_structures_mesh": -0.48, "parting_O13–Si14_Å": 1.72, "bonded": "C to 1 Rh (×2); C to 2 Rh; Si to 3 Rh"}, "top": {"eV_against_the_top_on_the_structures_mesh": 0.0, "parting_O13–Si14_Å": 2.32, "bonded": "C to 1 Rh (×3); O to 1 Rh; Si to 5 Rh"}, "after": {"eV_against_the_top_on_the_structures_mesh": -0.22, "parting_O13–Si14_Å": 3.12, "bonded": "C to 1 Rh (×3); O to 1 Rh; Si to 5 Rh"}}, "at_the_top": {"bonds_to_the_slab_Å": {"C5–Rh(s)": [2.13], "C6–Rh(s)": [2.18], "C8–Rh(s)": [2.13], "O13–Rh(s)": [2.1], "Si14–Rh(s)": [2.36, 2.39, 2.42, 2.65, 2.75]}, "own_bonds_Å": {"F1–C2": 1.36, "C2–F3": 1.35, "C2–F4": 1.35, "C2–C5": 1.52, "C5–C6": 1.44, "C6–C8": 1.47, "C8–C9": 1.53, "C9–F10": 1.35, "C9–F11": 1.36, "C9–F12": 1.35, "C8–O13": 1.33, "C5–O15": 1.39, "Si14–O15": 1.71}, "bader_charge_e": 0.08, "bader_charges_e": {"F1": -0.64, "C2": 1.75, "F3": -0.64, "F4": -0.61, "C5": 0.48, "C6": -0.07, "C8": 0.58, "C9": 1.75, "F10": -0.64, "F11": -0.61, "F12": -0.63, "O13": -1.01, "Si14": 1.53, "O15": -1.27}, "work_function_eV": {"clean": 5.14, "with_it": 5.43}, "d_band_centre_of_the_bonded_atoms_when_clean_eV": -1.76, "largest_move_of_a_slab_atom_Å": 0.17, "wavenumbers_cm-1": "64i 41 47 48 65 70 81 139 160 193 202 216 219 252 289 306 344 363 402 423 429 471 508 544 552 600 621 658 711 760 768 799 850 994 1010 1060 1074 1091 1103 1185 1206 1248 1282 1403 3087", "structure_Å": "F1 0.00 0.00 2.85; C2 1.07 0.85 2.87; F3 2.13 0.18 2.38; F4 1.32 1.14 4.16; C5 0.78 2.12 2.08; C6 -0.52 2.73 2.18; H7 -1.34 2.16 2.61; C8 -0.67 4.19 2.14; C9 -1.77 4.79 3.02; F10 -1.94 6.11 2.80; F11 -1.45 4.64 4.33; F12 -2.95 4.17 2.82; O13 0.37 4.99 1.88; Si14 1.83 3.78 0.54; O15 1.93 2.90 2.00; Rh(s) -0.12 2.04 0.15; Rh(s) -0.71 4.75 0.08; Rh(s) 1.48 5.21 -1.38; Rh(s) 2.02 2.48 -1.42; Rh(s) 3.88 4.29 -0.59"}}, "run_times": ["a search for a fragment's poses with the learned potential PET-MAD (135 atoms): 1,545 s on 16 vCPUs (AMD EPYC).", "a search for a step's saddles with the learned potential PET-MAD (135 atoms): 2,732 s on 16 vCPUs (Intel Xeon).", "rev-vdW-DF2 search for a saddle and its ends in our DFT code, with the learned potential PET-MAD choosing the steps, 2 runs (135 atoms): 1,943 to 2,933 s each on 16 vCPUs (Intel Xeon).", "rev-vdW-DF2 relaxation of a slab in our DFT code (120 atoms): 124 s on 16 vCPUs (AMD EPYC).", "rev-vdW-DF2 single point on a slab in our DFT code, with a search for lower electronic states, 3 runs (120 to 135 atoms): 351 to 678 s each on 16 vCPUs (Intel Xeon).", "r²SCAN+rVV10 single point on a slab in our DFT code, with a search for lower electronic states, 2 runs (120 to 135 atoms): 295 to 587 s each on 16 vCPUs (AMD EPYC, Intel Xeon).", "optB88-vdW single point on a slab in our DFT code, with a search for lower electronic states, 2 runs (120 to 135 atoms): 85 to 282 s each on 16 vCPUs (AMD EPYC, Intel Xeon).", "RPBE single point on a slab in our DFT code, with a search for lower electronic states, 2 runs (120 to 135 atoms): 174 to 253 s each on 16 vCPUs (Intel Xeon).", "searches for saddles and their ends with a learned potential, and not DFT (135 atoms): 30 s on one shared H100.", "rev-vdW-DF2 force constants of an adsorbate by finite differences in our DFT code, 3 runs (135 atoms): 1,685 to 3,445 s each on 16 vCPUs (AMD EPYC, Intel Xeon)."]}